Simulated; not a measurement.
{"formula": "CaMg2N2", "space_group": "P-3m1", "property": "point defect", "of": {"defect": "La on Ca's site"}, "method": {"name": "r²SCAN supercell at one k-point, searched from several starting structures in PBEsol, corrected for its size, and set against HSE06's band edges", "program": "VASP 6.6.1, with our DFT code for the band edges and the permittivity, and pydefect 0.10.1 for the correction"}, "notes": ["Charges from +1 to −3 were calculated, in a supercell of 90 atoms whose images lie 10.6 Å apart. There, at one mean-value k-point, away from Γ, VASP relaxed 18 defect structures with PBEsol, and then, with r²SCAN, the best at each charge that the defect held. A relaxation stops, often at its first step in the second functional, once it is predicted to gain under 4 meV more in the first or 8 meV in the second, and that gain is counted. One that runs out of steps may have up to 50 meV left. The size correction (after Kumagai and Oba) uses a static permittivity of 13 to 21 by axis.", "Aligned by the mean electrostatic potential, HSE06's valence-band top lies 0.53 eV below r²SCAN's, and its conduction-band bottom 0.04 eV below r²SCAN's, whose gap is 2.77 eV with the supercell's settings. Unless it is said below, a deep level stays put while those edges move, so its depth changes by that edge's shift.", "Where La has a partly filled d or f shell, its levels are less sure, since r²SCAN misplaces such a shell.", "The remaining notes are on the crystal's structure and ground state.", "The gap in r²SCAN is typically 20 to 30% too narrow, by our tests."], "caution": "Some of these results are doubtful; see the notes after them.", "structure": {"cell": {"a": 3.53, "c": 6.056}, "sites": [["Ca", "1a", 0, 0, 0], ["Mg", "2d", "1/3", "2/3", 0.3598], ["N", "2d", "1/3", "2/3", 0.7331]], "relaxed_in": "r²SCAN", "starting_structure": "a calculated one from the Materials Project"}, "values": {"host_band_gap_eV": 3.25, "stable_charges": [1, 0], "further_charges_may_be_stable": true, "transition_levels": [{"charges": "+1/0", "above_valence_band_eV": null, "below_conduction_band_eV": null}], "formation_energy_with_fermi_level_at_valence_band_top_eV": {"+1": -1.56, "0": null, "-1": 5.08}, "formation_energy_with_fermi_level_in_mid_gap_eV": 0.07, "growth_for_these_energies": {"favours_the_defect": "most", "chemical_potentials_from_elements_at_0_K_eV": {"La": -0.81, "Ca": -0.32}, "in_equilibrium_with": ["solid Mg₃N₂ from the Materials Project", "solid CaMg₂ from the Materials Project", "solid LaN from our own calculations"]}, "unpaired_electrons": {"+1": 0, "0": 1}}, "ground_state": {"method": "r²SCAN", "program": "our DFT code", "energy_above_hull_meV_per_atom": 0, "magnetic_order": "none"}, "notes_on_the_results": {"notes": ["It isn't known whether the defect can turn negative.", "At a charge of +1, it has 6 N at 2.60 Å and 6 Mg at 3.05 Å, where Ca had 6 N at 2.60 Å and 6 Mg at 2.98 Å. At a charge of 0 the defect has the localised electron. 38% of its orbital is on one La, with 14% in all on two Ca nearby. The La's 6 bonds to N, of 2.60 Å, lengthen by between 0.02 and 0.06 Å.", "The following capture's numbers are only for information, and aren't settled, since the energy of one of its two charges isn't. At a charge of 0 the defect can capture a hole from the valence-band top, which frees 2.85 eV. The atoms then move, by 0.8 amu^½ Å in mass-weighted distance, and give 0.42 eV to phonons, so the emission peaks at 2.43 eV. Of that relaxation, 0.23 eV is the correction for the cell's size, mostly for the ions' polarisation beyond it. The motion and its forces are only those within the cell. By the forces that set off that motion, the phonons' mean energy is 65 meV, and so the Huang–Rhys factor is 6.5. That makes the band 0.39 eV wide at half its height in the cold, and 0.42 eV at 300 K. The two states' parabolas cross 3.5 eV up, which is the classical barrier to capture without light. Any error in HSE06's gap passes into these energies.", "At a charge of 0 the electron settles on La, whose empty 4f levels r²SCAN puts too low, so that charge's energy and levels aren't settled.", "These numbers aren't settled, and are only for information. With the Fermi level at the valence-band top, the formation energy came out at 1.29 eV at a charge of 0. A localised carrier's energy is from an orbital of the distorted cell without it, and moves with its band edge from r²SCAN to HSE06. Counted from the valence-band top, the runs put the level (+1/0) at 2.85 eV.", "With the Fermi level at the valence-band top, the formation energy is 8.84 eV at a charge of −2 and 12.98 eV at −3. By these runs those charges are never stable, and in a larger cell the defect may not keep them.", "N₂ is taken as no richer than at 1000 K and 1 bar, and all else is at 0 K. With the Fermi level less than 1.56 eV above the valence-band top its energy is below zero, so it would form until it had pushed the Fermi level back.", "Only the nearest neighbours are listed, so longer bonds may be left out. HSE06 often makes so wide a gap too narrow, by a few tenths of an eV or, in the widest, by over 2 eV, so levels may lie further from one edge or both than is given, and one just inside the true gap may be missed. The edges' error also passes into the formation energies of charged states, and of those with a shallow or localised carrier."], "on_the_method": {"known_error": "Twenty donors' levels were 0.15 eV from measured ones on average, but the seven deeper than 0.1 eV were 0.4 off and the worst 1.4; formation energies were 0.5 eV off for Schottky and Frenkel pairs, nearly all in halides, and a like calculation of neutral oxygen vacancies was 0.8 eV off."}}, "run_times": {"this_property": ["Our DFT code, r²SCAN single point (5 atoms, 196 k-points): 4 s on 4 vCPUs (AMD EPYC).", "Our DFT code, HSE06 single point with band energies (5 atoms, 196 k-points, bands at 2 k-points): 14 s on 16 vCPUs (AMD EPYC).", "Our DFT code, r²SCAN single point with band energies (5 atoms, 320 k-points, bands at 4 k-points): 5 s on 4 vCPUs (AMD EPYC).", "Our DFT code, r²SCAN DFPT Γ-point phonons, permittivity and Born charges with their ground state (5 atoms, 288 k-points, further k-points of its own for the field's response): 13 s on 16 vCPUs (AMD EPYC).", "pydefect, finite-size charge corrections, 25 runs: 2 to 4 s each on 4 vCPUs (AMD EPYC), summing to 68 s.", "Its runs, timed or not, include those on the perfect crystal, and any on an element, but not those behind its hull of competing phases."]}}